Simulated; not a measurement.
{"material": "amorphous SiO₂/largely crystalline HfO₂ with an oxide layer of 50% Ca and 50% Mg, at 10.9×10¹⁴ cations/cm²", "family": "thinner and thicker dipole layers between amorphous silica and largely crystalline hafnia", "design": {"dopant": "Ca", "codopant": "Mg", "share": 50, "cations": 12}, "added_cations_1e14_per_cm2": {"Ca": 5.44, "Mg": 5.44}, "method": "Learned potentials made this structure. NEP89 quenched the two films, and PET-MAD relaxed them, and then, with every mass set to 25 u, melted the middle of the stack at 5000 K, held it at 3200 K for 4.5 ps, cooled it to 1400 K in 9 ps and then to 100 K, and relaxed it. r²SCAN at 500 eV (PAW, Γ point, dipole correction) then relaxed it for up to 12 steps, towards 0.12 eV/Å. Atoms tagged 0 stayed where the potentials put them, and those tagged 2 moved as one body. The undoped stacks' and crystalline oxides' values were calculated beforehand in the DFT code, with the same PAW files. A threshold shift is the vacuum step of a blank, which is the same stack with a layer of HfO₂, less this stack's. The blank's layer has as many cations as this one. What HSE06 adds to the blank is taken from a blank with eight. No cell was tested for whether bonds still join the silica to the hafnia.", "check_against_measurements": "At this dose the method failed its check. With La, Al and Y, mean shifts from the blank were 0.37 V off, where predicting no shift gives 0.29, though the three came out in the measured order. From the stack with no layer, which wasn't the check's zero, they were 0.20 V off. The measured values were interpolated or scaled from other doses, and the other elements and quantities are unchecked at this one. No measured shift was compared for Ca. Measured with Mg alone, in other stacks: −0.2 V (Ritzenthaler et al., ICICDT 2015) and −0.5 V (Sato et al., VLSI Symposium 2008), both at unknown doses.", "limits": "There is no silicon channel, gate metal or fixed charge, and the layer was put at the interface by hand. The potentials have no explicit long-range electrostatics. PET-MAD's energies favour large dipoles more than r²SCAN's do, so it probably exaggerates differences between layers. The slab's free faces can set its gap. The melt's height is fixed by an assumed volume for each oxide, which the added thickness mostly repeats.", "note": "This is one small glass. Its step scatters from glass to glass by 0.6 to 1.2 V, depending on the layer, so only the mean of many is a prediction. A state's shares are as the DFT code divides it among the atoms, and another division would give other shares.", "zero_of_the_shifts": "The blank only adds HfO₂ to HfO₂, which should shift nothing, yet its vacuum step lies 0.41 ± 0.05 V from that of the stack with no layer, for an unknown cause. So the zero of these shifts is unsure by about that much, and those from the blank were mostly more negative than the measured ones.", "threshold_shift_of_all_cells_V": {"mean": -1.0, "standard_error": 0.08, "cells": 127, "mean_from_the_stack_with_no_layer": -0.579}, "r2SCAN": {"vacuum_step_hafnia_less_silica_eV": -0.423, "slab_gap_eV": 3.869, "highest_filled_state_shares": {"O": 0.95, "Si": 0.0, "Hf": 0.05, "Mg": 0.0, "Ca": 0.0}, "lowest_empty_state_shares": {"O": 0.64, "Si": 0.13, "Hf": 0.02, "Mg": 0.08, "Ca": 0.12}, "threshold_shift_V": -1.325, "largest_force_left_eV_per_angstrom": 0.109, "dopants": {"Ca": {"effective_coordination_number": 4.94, "oxygen_bond_angstrom": 2.318, "share_of_its_oxygens_on_Si": 0.8, "share_of_its_oxygens_on_Hf": 0.24}, "Mg": {"effective_coordination_number": 4.06, "oxygen_bond_angstrom": 2.015, "share_of_its_oxygens_on_Si": 0.73, "share_of_its_oxygens_on_Hf": 0.36}}, "Si_O_Si_bridges": 38, "oxygens_on_one_Si": 21, "O_O_bonds": 0}, "structure_from_the_learned_potentials": {"cell_angstrom": [10.5, 10.5, 29.0], "elements": "O Si O O O Si Si Si Si O O Si O O O O Si O O O O O O Si O Si O O O O O Si O O O O Si O O Si O O Si O Si Si O O O Si Si Si Si O Si Si O Si O O O Si Si O O O O O O O O O O Hf O O O Hf Hf Hf O O O Hf O O O O Hf Hf Hf Hf O Hf Hf O O O O O Hf Hf O O O Hf Hf Hf O O O O O O O Hf O O O O O O O Hf O O Hf Hf Hf O O Hf O O O O Hf O O O O O O Hf O O Mg Mg O Ca Mg Ca Mg O Ca O O Ca Mg O O O Ca O Ca Mg O O", "tags": "100111011111110000011000110101110111101010111000010100011101000001110001222211122121211111112122112221212221222211121112211212122111221122112212111111111111111111111111", "positions_angstrom": [[6.299, 9.745, 12.48], [4.524, 10.298, 5.702], [1.972, 4.996, 6.248], [3.084, 10.485, 9.608], [2.91, 3.348, 13.688], [4.839, 5.614, 16.376], [3.104, 3.962, 6.819], [10.225, 6.026, 13.635], [5.559, 8.949, 13.681], [0.894, 7.676, 10.354], [7.463, 7.33, 11.724], [1.07, 8.197, 11.936], [4.421, 6.522, 10.618], [7.269, 2.445, 9.772], [4.598, 0.019, 7.34], [3.506, 0.895, 5.039], [0.924, 6.164, 6.714], [7.426, 4.479, 6.096], [9.435, 8.549, 8.412], [1.039, 5.154, 14.078], [10.118, 9.226, 11.667], [1.912, 10.171, 6.644], [0.801, 6.593, 8.283], [9.848, 1.529, 6.047], [0.175, 7.567, 13.27], [8.318, 6.113, 11.194], [3.828, 8.836, 5.478], [8.804, 0.858, 12.124], [4.62, 3.964, 6.152], [5.265, 7.118, 16.888], [5.095, 2.459, 12.65], [10.253, 7.443, 9.229], [3.237, 8.404, 7.997], [6.184, 5.164, 15.58], [6.726, 8.167, 14.506], [4.508, 4.688, 17.733], [2.238, 0.29, 10.96], [7.57, 10.186, 7.296], [2.903, 1.441, 11.863], [2.565, 8.672, 6.523], [0.722, 0.8, 10.582], [9.697, 3.078, 6.453], [7.942, 1.68, 15.642], [4.611, 5.412, 13.008], [3.94, 6.593, 12.22], [2.15, 1.126, 5.922], [9.974, 0.565, 7.36], [9.91, 5.659, 6.33], [6.497, 2.114, 6.683], [3.569, 2.89, 12.229], [7.138, 0.727, 6.112], [9.776, 0.213, 11.043], [8.919, 4.444, 6.802], [8.658, 4.427, 8.42], [4.135, 9.626, 8.625], [7.432, 3.912, 9.332], [5.391, 9.267, 9.528], [2.368, 4.428, 14.776], [6.092, 4.233, 8.298], [2.122, 9.458, 11.928], [2.488, 2.455, 6.818], [8.942, 10.105, 8.178], [6.124, 3.7, 6.754], [1.508, 7.546, 6.04], [8.492, 1.073, 5.267], [7.293, 4.909, 10.655], [8.805, 0.098, 9.706], [9.186, 6.467, 9.883], [3.309, 4.565, 8.284], [6.03, 0.002, 5.166], [0.724, 1.404, 5.19], [3.4, 3.9, 10.992], [3.595, 2.68, 22.143], [5.345, 3.796, 22.424], [0.098, 5.206, 21.942], [5.338, 5.167, 23.893], [1.881, 9.366, 20.322], [7.118, 10.484, 19.901], [7.066, 5.036, 19.87], [7.098, 1.213, 23.534], [7.096, 10.457, 21.952], [8.789, 9.228, 20.341], [1.844, 10.417, 23.906], [5.347, 2.644, 17.952], [7.092, 7.93, 22.134], [5.276, 9.33, 20.37], [3.242, 7.011, 19.016], [1.842, 1.512, 20.576], [1.893, 8.495, 18.387], [3.439, 0.576, 19.863], [10.465, 5.307, 19.706], [2.161, 1.976, 17.139], [3.583, 5.207, 21.942], [8.894, 2.76, 18.254], [8.849, 3.795, 22.427], [8.842, 5.17, 23.894], [9.975, 4.511, 17.948], [1.96, 0.669, 15.718], [8.85, 10.418, 23.904], [5.346, 10.418, 23.907], [5.343, 9.048, 22.434], [3.732, 5.143, 19.708], [3.592, 10.456, 21.95], [0.283, 1.949, 18.148], [0.098, 2.68, 22.145], [3.589, 6.458, 23.528], [1.846, 3.798, 22.43], [0.357, 0.488, 19.768], [0.097, 10.458, 21.946], [0.091, 7.932, 22.138], [5.349, 2.36, 23.953], [1.838, 7.611, 23.957], [0.41, 7.084, 18.887], [8.515, 6.398, 19.572], [5.563, 1.195, 19.374], [3.596, 1.211, 23.534], [5.567, 6.367, 19.829], [7.086, 3.819, 18.259], [1.832, 8.464, 16.434], [1.848, 2.36, 23.961], [5.343, 7.608, 23.956], [8.902, 3.91, 20.252], [8.743, 1.225, 19.606], [7.09, 6.461, 23.523], [3.471, 5.427, 15.45], [7.088, 5.206, 21.938], [5.107, 8.026, 18.779], [8.843, 9.048, 22.43], [0.097, 1.209, 23.534], [4.566, 8.02, 12.78], [3.985, 9.424, 17.927], [9.034, 8.097, 18.608], [7.099, 2.681, 22.14], [8.839, 7.61, 23.954], [10.428, 9.535, 18.256], [1.83, 4.563, 20.07], [1.841, 9.048, 22.431], [3.591, 7.931, 22.143], [6.995, 8.993, 18.498], [3.461, 2.422, 18.734], [1.842, 5.168, 23.904], [8.846, 2.361, 23.96], [8.575, 7.976, 16.678], [0.091, 6.462, 23.527], [8.551, 0.21, 15.234], [6.832, 2.179, 14.602], [5.807, 8.159, 10.994], [10.211, 4.389, 16.012], [9.217, 5.801, 14.88], [2.191, 5.724, 10.002], [3.273, 9.724, 16.035], [8.44, 9.287, 13.214], [7.531, 6.671, 15.618], [5.298, 3.892, 20.289], [6.667, 1.066, 11.277], [7.212, 1.429, 17.148], [4.33, 2.041, 16.335], [0.123, 9.852, 16.012], [4.951, 1.544, 14.525], [9.382, 5.486, 12.299], [9.054, 2.791, 16.077], [4.832, 9.974, 14.747], [6.853, 9.554, 16.356], [1.613, 3.672, 16.018], [6.356, 4.222, 13.54], [4.671, 4.688, 9.693], [2.061, 0.245, 18.37], [2.308, 6.866, 12.139]]}, "structure_after_r2SCAN": {"cell_angstrom": [10.5, 10.5, 29.0], "elements": "O Si O O O Si Si Si Si O O Si O O O O Si O O O O O O Si O Si O O O O O Si O O O O Si O O Si O O Si O Si Si O O O Si Si Si Si O Si Si O Si O O O Si Si O O O O O O O O O O Hf O O O Hf Hf Hf O O O Hf O O O O Hf Hf Hf Hf O Hf Hf O O O O O Hf Hf O O O Hf Hf Hf O O O O O O O Hf O O O O O O O Hf O O Hf Hf Hf O O Hf O O O O Hf O O O O O O Hf O O Mg Mg O Ca Mg Ca Mg O Ca O O Ca Mg O O O Ca O Ca Mg O O", "tags": "100111011111110000011000110101110111101010111000010100011101000001110001222211122121211111112122112221212221222211121112211212122111221122112212111111111111111111111111", "positions_angstrom": [[6.234, 9.706, 12.415], [4.524, 10.298, 5.702], [1.972, 4.996, 6.248], [3.08, 10.465, 9.606], [2.807, 3.317, 13.598], [4.749, 5.478, 16.248], [3.104, 3.962, 6.819], [10.147, 5.985, 13.573], [5.484, 8.892, 13.597], [0.861, 7.608, 10.358], [7.432, 7.318, 11.679], [1.027, 8.142, 11.927], [4.339, 6.493, 10.563], [7.256, 2.434, 9.776], [4.598, 0.019, 7.34], [3.506, 0.895, 5.039], [0.924, 6.164, 6.714], [7.426, 4.479, 6.096], [9.435, 8.549, 8.412], [0.943, 5.103, 14.012], [10.079, 9.165, 11.62], [1.912, 10.171, 6.644], [0.801, 6.593, 8.283], [9.848, 1.529, 6.047], [0.109, 7.536, 13.26], [8.284, 6.109, 11.133], [3.828, 8.836, 5.478], [8.81, 0.801, 12.133], [4.62, 3.964, 6.152], [5.227, 6.964, 16.748], [5.011, 2.43, 12.55], [10.235, 7.429, 9.218], [3.237, 8.404, 7.997], [6.078, 5.001, 15.446], [6.632, 8.074, 14.397], [4.394, 4.539, 17.573], [2.2, 0.237, 10.943], [7.57, 10.186, 7.296], [2.817, 1.398, 11.855], [2.565, 8.672, 6.523], [0.692, 0.731, 10.53], [9.697, 3.078, 6.453], [7.849, 1.55, 15.454], [4.565, 5.344, 12.902], [3.877, 6.544, 12.163], [2.15, 1.126, 5.922], [9.974, 0.565, 7.36], [9.91, 5.659, 6.33], [6.497, 2.114, 6.683], [3.483, 2.857, 12.164], [7.138, 0.727, 6.112], [9.752, 0.163, 11.026], [8.919, 4.444, 6.802], [8.658, 4.427, 8.42], [4.135, 9.626, 8.625], [7.423, 3.896, 9.316], [5.399, 9.232, 9.485], [2.262, 4.365, 14.704], [6.092, 4.233, 8.298], [2.075, 9.408, 11.909], [2.488, 2.455, 6.818], [8.942, 10.105, 8.178], [6.124, 3.7, 6.754], [1.508, 7.546, 6.04], [8.492, 1.073, 5.267], [7.255, 4.904, 10.623], [8.773, 0.09, 9.698], [9.119, 6.471, 9.809], [3.309, 4.565, 8.284], [6.03, 0.002, 5.166], [0.724, 1.404, 5.19], [3.322, 3.844, 10.914], [3.456, 2.491, 21.961], [5.206, 3.607, 22.242], [-0.041, 5.018, 21.76], [5.199, 4.978, 23.711], [1.758, 9.187, 20.127], [6.99, 10.31, 19.738], [6.931, 4.878, 19.697], [6.959, 1.024, 23.351], [6.957, 10.268, 21.77], [8.675, 9.063, 20.163], [1.705, 10.228, 23.723], [5.237, 2.5, 17.816], [6.953, 7.742, 21.952], [5.138, 9.166, 20.198], [3.118, 6.827, 18.822], [1.707, 1.324, 20.399], [1.768, 8.31, 18.209], [3.317, 0.403, 19.692], [10.33, 5.145, 19.537], [2.034, 1.84, 17.0], [3.444, 5.018, 21.76], [8.77, 2.604, 18.091], [8.71, 3.606, 22.245], [8.703, 4.981, 23.712], [9.863, 4.345, 17.786], [1.852, 0.561, 15.556], [8.711, 10.229, 23.722], [5.206, 10.229, 23.725], [5.204, 8.859, 22.252], [3.592, 4.966, 19.535], [3.453, 10.267, 21.768], [0.149, 1.772, 17.975], [-0.042, 2.491, 21.962], [3.45, 6.269, 23.346], [1.707, 3.609, 22.248], [0.224, 0.31, 19.596], [-0.042, 10.269, 21.764], [-0.048, 7.743, 21.955], [5.21, 2.171, 23.771], [1.699, 7.422, 23.775], [0.283, 6.911, 18.706], [8.382, 6.226, 19.383], [5.45, 1.012, 19.184], [3.458, 1.022, 23.351], [5.42, 6.196, 19.693], [6.97, 3.679, 18.073], [1.715, 8.321, 16.253], [1.709, 2.171, 23.779], [5.204, 7.419, 23.773], [8.76, 3.731, 20.068], [8.594, 1.05, 19.411], [6.951, 6.272, 23.341], [3.366, 5.375, 15.34], [6.949, 5.017, 21.756], [4.978, 7.854, 18.634], [8.704, 8.859, 22.248], [-0.042, 1.02, 23.352], [4.499, 7.969, 12.7], [3.878, 9.252, 17.761], [8.918, 7.93, 18.445], [6.96, 2.492, 21.958], [8.7, 7.421, 23.772], [10.318, 9.367, 18.086], [1.691, 4.406, 19.889], [1.702, 8.859, 22.249], [3.452, 7.742, 21.961], [6.873, 8.818, 18.35], [3.338, 2.272, 18.584], [1.703, 4.979, 23.722], [8.708, 2.172, 23.778], [8.473, 7.871, 16.514], [-0.048, 6.273, 23.345], [8.45, 0.072, 15.087], [6.777, 2.039, 14.364], [5.76, 8.118, 10.949], [10.093, 4.263, 15.862], [9.085, 5.704, 14.756], [2.108, 5.621, 10.006], [3.15, 9.607, 15.896], [8.369, 9.175, 13.148], [7.389, 6.562, 15.524], [5.174, 3.704, 20.09], [6.689, 1.113, 11.375], [7.078, 1.307, 16.934], [4.221, 1.948, 16.183], [0.018, 9.73, 15.867], [4.87, 1.449, 14.408], [9.38, 5.479, 12.19], [8.956, 2.658, 15.893], [4.751, 9.896, 14.662], [6.742, 9.449, 16.247], [1.511, 3.58, 15.92], [6.31, 4.142, 13.43], [4.649, 4.688, 9.695], [1.952, 0.087, 18.185], [2.244, 6.81, 12.132]]}, "run_times": ["melt and quench of 2 cells with the learned potential PET-MAD, 64 runs (168 atoms): 3,122 to 6,261 s each on 4 vCPUs (AMD EPYC, Intel Xeon).", "r²SCAN relaxation, 127 runs (168 atoms): 114 to 1,164 s each on 16 vCPUs (AMD EPYC, Intel Xeon).", "HSE06 single point, 4 runs (168 atoms): 612 to 856 s each on 16 vCPUs (AMD EPYC, Intel Xeon)."]}